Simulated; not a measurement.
{"formula": "SmCoGa5", "space_group": "P4/mmm", "property": "surface energy and work function", "of": {"face": "(1 0 0)", "terminations": ["SmCoGa2, with 3 Ga at 2.11 Å beneath it as cut", "3 Ga, with SmCoGa2 at 2.11 Å beneath it as cut"]}, "method": {"name": "r²SCAN on a slab", "program": "our DFT code", "known_error": "In our r²SCAN tests, work functions were 0.2 eV too low on average and up to 0.7 (37 faces of 16 crystals), and five elements' mean surface energies within 21% of measurement; compounds' are untested."}, "notes": ["The slab has no spin, so any moment that Co would take up at the face is left out.", "The surface stress is rough: in our test on one face of a metal, it went from 0.8 to 1.9 N/m with the mesh and the thickness.", "The cut breaks 20.8 Ga–Ga (2.98 to 3.01 Å), 13.9 Sm–Ga (2.98 to 3.01 Å) and 6.9 Co–Ga (2.46 Å) bonds per nm², for the two new faces together.", "The slab's two sides differ, so its energy and stress are their means, and any pair of numbers is in the order of the terminations.", "The slab is bare and stoichiometric. A learned potential (PET-OMat) chose its cut and starting positions, from which r²SCAN relaxed it, with its middle held. A reconstruction may have been missed, and no other thickness was tried.", "The remaining notes are on the crystal's structure and ground state.", "Sm is calculated as trivalent, with its 4f electrons held in the core, so their moment and levels are left out. Its PAW file is pslibrary's, regenerated with an added f projector that was set by agreement with VASP.", "r²SCAN puts the magnetic metals Cr, Fe and Co too low in energy beside many of their compounds, so one that has been made can seem unstable, most of all where that element is among its competing phases."], "structure": {"cell": {"a": 4.216, "c": 6.839}, "sites": [["Sm", "1a", 0, 0, 0], ["Co", "1b", 0, 0, 0.5], ["Ga", "1c", 0.5, 0.5, 0], ["Ga", "4i", 0, 0.5, 0.3147]], "relaxed_in": "r²SCAN", "starting_structure": "a calculated one from the Materials Project", "slab": {"atoms": 28, "thickness_A": 16.9, "surface_cell": {"a": 4.22, "b": 6.84, "gamma": 90.0}}}, "values": {"mean_surface_energy_J_per_m2": 1.28, "work_function_eV": [3.94, 4.61], "mean_tensile_surface_stress_averaged_over_directions_N_per_m": 1.5, "outer_atoms_move_out_from_slab_middle_A": [{"Sm": 0.08, "Co": -0.18, "Ga": 0.08}, {"Ga": {"least": 0.03, "greatest": 0.14}}]}, "ground_state": {"method": "r²SCAN", "program": "our DFT code", "energy_above_hull_meV_per_atom": 8, "magnetic_order_without_4f_moments": "none"}, "notes_on_the_results": {"notes": ["Another cut of this face gives 1.27 J/m²."]}, "run_times": {"this_property": ["The learned potential PET-OMat, first guess at the structure, which DFT may not use (7 atoms): 7 s on 4 vCPUs (Intel Xeon).", "The learned potential PET-OMat, screening and relaxations of candidate slabs, 3 runs (at most 112 atoms): from 44 s (1 face) to 3.6 min (13 faces) on 16 vCPUs, summing to 5.2 min.", "Our DFT code, r²SCAN relaxation in a fixed cell, 5 runs (cell with vacuum): from 19 s (14 atoms, 81 k-points, 4 steps) to 3.0 min (56 atoms, 30 k-points, 6 steps) on 16 vCPUs (Intel Xeon), summing to 9.9 min.", "Our DFT code, r²SCAN single point, 4 runs: from 35 s (7 atoms, 1,690 k-points) to 1.9 min (14 atoms, 169 k-points, cell with vacuum) on 4 vCPUs (Intel Xeon), summing to 5.0 min.", "Our DFT code, r²SCAN single point, 6 runs: from 26 s (14 atoms, 896 k-points) to 3.0 min (56 atoms, 56 k-points, cell with vacuum) on 16 vCPUs, summing to 7.6 min.", "Together these used 6.4 vCPU-hours.", "These runs were for 5 cuts of its faces together."]}}